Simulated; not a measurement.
{"formula": "BiRhSe", "space_group": "P2_13", "property": "infrared spectrum", "method": {"name": "r²SCAN, from the harmonic vibrations at Γ and the Born charges", "program": "dft", "known_error": "In our tests of r²SCAN on 200 measured infrared and Raman lines of 41 crystals, half of the frequencies were within 1.6% and nine in ten within 7%, soft ones worst, but no intensity was compared with a measurement."}, "notes": ["By symmetry, the optical modes are 3A + 3E, seen in Raman spectra alone; and 8T, seen in both Raman and infrared spectra.", "Only a few kinds of bond are examined in naming a mode's motion, so it may also stretch others.", "The lines are at their harmonic, transverse frequencies. Stability away from Γ wasn't calculated. Intensities are areas, averaged over directions and for a mole of the formula as it's written. A relative one has the largest as 100, and is null where symmetry forbids the line. Only the main shares of the kinetic energy are given.", "The values leave out spin–orbit coupling.", "The remaining notes are on the crystal's structure and ground state.", "Without spin–orbit coupling, the gap in r²SCAN of a compound of Pb, Bi or Po can be far wider than the real one, as it is in PbTe and Bi₂Te₃.", "With spin–orbit coupling a gap in r²SCAN is usually too narrow, so it needn't be nearer the real one than the gap without."], "structure": {"cell": {"a": 6.34}, "sites": [["Bi", "4a", 0.371, 0.371, 0.371], ["Rh", "4a", 0.0125, 0.0125, 0.0125], ["Se", "4a", 0.622, 0.622, 0.622]], "relaxed_in": "r²SCAN", "starting_structure": "a calculated one from the Materials Project"}, "values": {"infrared_active_lines": 8, "strongest_line_cm-1": 148, "its_intensity_km_per_mol": 377, "total_intensity_km_per_mol": 731, "highest_polar_longitudinal_frequency_cm-1": 227, "lines": [{"frequency_cm-1": 79, "symmetry": "A", "relative_intensity": null, "raman_active": true, "kinetic_energy": "Bi 83%"}, {"frequency_cm-1": 83, "symmetry": "T", "relative_intensity": 11, "raman_active": true, "kinetic_energy": "Bi 67%, Rh 17%, Se 16%"}, {"frequency_cm-1": 92, "symmetry": "E", "relative_intensity": null, "raman_active": true, "kinetic_energy": "Bi 77%, Rh 20%"}, {"frequency_cm-1": 114, "symmetry": "T", "relative_intensity": 0, "raman_active": true, "kinetic_energy": "Bi 92%"}, {"frequency_cm-1": 148, "symmetry": "T", "relative_intensity": 100, "raman_active": true, "kinetic_energy": "Se 45%, Bi 36%, Rh 19%"}, {"frequency_cm-1": 149, "symmetry": "E", "relative_intensity": null, "raman_active": true, "kinetic_energy": "Se 64%, Rh 20%, Bi 16%"}, {"frequency_cm-1": 160, "symmetry": "A", "relative_intensity": null, "raman_active": true, "kinetic_energy": "Rh 75%", "motion": "stretches Rh–Bi"}, {"frequency_cm-1": 167, "symmetry": "T", "relative_intensity": 0, "raman_active": true, "kinetic_energy": "Rh 55%, Se 25%, Bi 20%", "motion": "stretches Rh–Bi and Rh–Se"}, {"frequency_cm-1": 180, "symmetry": "T", "relative_intensity": 2, "raman_active": true, "kinetic_energy": "Rh 71%, Se 18%", "motion": "stretches Rh–Bi"}, {"frequency_cm-1": 188, "symmetry": "T", "relative_intensity": 0, "raman_active": true, "kinetic_energy": "Se 72%, Rh 16%", "motion": "stretches Rh–Se"}, {"frequency_cm-1": 189, "symmetry": "A", "relative_intensity": null, "raman_active": true, "kinetic_energy": "Se 76%, Rh 20%"}, {"frequency_cm-1": 203, "symmetry": "E", "relative_intensity": null, "raman_active": true, "kinetic_energy": "Rh 60%, Se 32%", "motion": "stretches Rh–Se and Rh–Bi"}, {"frequency_cm-1": 204, "symmetry": "T", "relative_intensity": 8, "raman_active": true, "kinetic_energy": "Se 63%, Rh 33%", "motion": "stretches Rh–Se"}, {"frequency_cm-1": 220, "symmetry": "T", "relative_intensity": 71, "raman_active": true, "kinetic_energy": "Rh 57%, Se 38%", "motion": "stretches Rh–Se and Rh–Bi"}]}, "ground_state": {"method": "r²SCAN", "program": "dft", "energy_above_hull_meV_per_atom": 0, "magnetic_order": "none"}, "notes_on_the_results": {"notes": ["The Born charges, as means over directions and each element's atoms, are 3.99 for Bi, −3.78 for Rh and −0.21 for Se. A line's dipole needn't follow from the mean Born charges, since their principal values run from −5.93 to −2.71 for Rh and from −0.56 to 0.48 for Se. A flat surface's strongest phonon polariton, at which the permittivity is −1, lies at 227 cm⁻¹."]}, "run_times": {"this_property": ["r²SCAN DFPT Γ-point phonons, permittivity and Born charges with their ground state (12 atoms, 250 k-points, further k-points of its own for the field's response): 1.9 min on 16 vCPUs (AMD EPYC)."]}}